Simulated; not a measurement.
{"formula": "La4YN5", "space_group": "I4", "property": "dielectric response", "method": {"name": "r²SCAN perturbation theory, at 0 K", "program": "dft", "known_error": "In our tests against measurements, in r²SCAN, electronic permittivities of main-group and closed-shell compounds were typically 4% too high (65 crystals)."}, "notes": ["In our tests on crystals that have gaps under 1.5 eV and no Pb or Bi, the electronic permittivity was up to 40% off.", "The indices and the reflectance, at normal incidence, hold well below the gap and above the vibrations, and the polarisability is by Clausius and Mossotti's relation. A single permittivity is a mean over directions, and the single index and the reflectance follow from the mean electronic permittivity. The principal indices are listed lowest first, and the birefringence is their spread.", "Tensors have x along a and y in the plane of a and b, and a Born tensor is that of the atom at its site's listed position, with a row for each direction of the field. An element's sites are numbered in the structure's order.", "The listed frequencies are harmonic, at Γ and transverse, with each degenerate set given once. Stability away from Γ wasn't calculated."], "caution": "Some of these results are doubtful; see the notes after them.", "structure": {"cell": {"a": 8.135, "c": 5.432}, "sites": [["La", "8c", 0.1026, 0.2982, 0], ["Y", "2a", 0, 0, 0.4945], ["N", "2a", 0, 0, 0.0728], ["N", "8c", 0.0954, 0.2893, 0.5419]], "relaxed_in": "r²SCAN", "starting_structure": "a calculated one from the Alexandria database"}, "values": {"static_permittivity": null, "electronic_permittivity": 9.23, "ionic_permittivity": null, "refractive_index": 3.04, "principal_refractive_indices": [2.764, 3.166, 3.166], "birefringence": 0.402, "reflectance_below_the_gap": 0.255, "electronic_polarisability_Å3_per_formula_unit": 31.4, "static_permittivity_tensor": null, "electronic_permittivity_tensor": [[10.0, 0, 0], [0, 10.0, 0], [0, 0, 7.64]], "born_charges_e": [{"site": "La", "mean": 4.41, "tensor": [[4.83, 0.1, 0.01], [0.09, 4.7, -0.01], [0.01, -0.12, 3.7]]}, {"site": "Y", "mean": 3.61, "tensor": [[3.86, -0.05, 0], [0.05, 3.86, 0], [0, 0, 3.09]]}, {"site": "N1", "mean": -4.17, "tensor": [[-4.56, -0.06, 0], [0.06, -4.56, 0], [0, 0, -3.38]]}, {"site": "N2", "mean": -4.27, "tensor": [[-4.72, 0.12, -0.11], [0.08, -4.45, -0.01], [0.01, -0.07, -3.63]]}], "infrared_active_frequencies_cm-1": [24, 112, 127, 144, 168, 176, 177, 255, 261, 272, 313, 333, 414, 420], "permittivity_that_each_adds": null, "other_optical_frequencies_cm-1": [109, 139, 162, 224, 276, 422], "highest_polar_longitudinal_frequency_cm-1": 506}, "ground_state": {"method": "r²SCAN", "program": "dft", "energy_above_hull_meV_per_atom": 31, "magnetic_order": "none"}, "notes_on_the_results": {"notes": ["The least direct gap is only 0.55 eV in r²SCAN, whose gaps are usually too narrow, so the electronic permittivity and the figures that grow with it may be too large. In our tests r²SCAN's ε∞ was 7% above measurement in GaAs, but 29% in Cu₂O, whose band edge has d states.", "The static permittivity is too unsure to count as a result. A polar vibration, at 24 cm⁻¹, is too near zero to tell whether the crystal would distort, since for such a vibration a real frequency under 45 cm⁻¹ can't be told from an imaginary one. As calculated, the static permittivity would be 3455 in the plane of a and b and 28.7 along c, with a mean of 2313. The polar vibrations' mean frequency, weighted by what each adds and taken over inverse squares, is only roughly 24 cm⁻¹.", "The lowest optical vibration's kinetic energy is 83% N and 16% La, and the highest one's 100% N.", "The remaining notes are on the crystal's structure and ground state.", "At its size, the gap in r²SCAN is typically 20 to 40% too narrow, by our tests, and can be under half the real one."]}, "run_times": {"this_property": ["r²SCAN DFPT Γ-point phonons, permittivity and Born charges with their ground state (10 atoms, 256 k-points, further k-points of its own for the field's response): 2.0 min on 16 vCPUs (Intel Xeon).", "r²SCAN DFPT Γ-point phonons with their ground state (10 atoms, 864 k-points): 2.1 min on 16 vCPUs (Intel Xeon).", "Together these used 65 vCPU-minutes."]}}